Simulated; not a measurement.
{"formula": "La2S3", "space_group": "Pnma", "property": "Bader charges", "method": {"name": "r²SCAN+rVV10, with Bader's analysis of the density", "program": "our DFT code", "known_error": "In our tests on over 100 crystals, our DFT code's and VASP's mean charges of an element differed by 0.01 e in the median, and by about 0.3 e at most, in perchlorates, where our DFT code's match a calculation with all the electrons."}, "notes": ["A Bader charge is not an oxidation state: in a salt it's usually smaller, and in an alloy it also counts how the atoms share the space.", "Our own script averages the atoms' charges, and gives any maximum of the density on a bond between two like atoms of a non-metal or metalloid to those atoms.", "The remaining notes are on the crystal's structure and ground state.", "A crystal with this formula and space group has been made, but this one began from another, predicted structure, and needn't have the same arrangement of atoms.", "The gap in r²SCAN+rVV10 is typically 20 to 30% too narrow, by our tests."], "caution": "The crystal's structure or ground state is in some doubt; see the notes after the results.", "values": {"mean_charges_e": {"La": 1.91, "S": -1.27}, "mean_basin_volumes_Å3": {"La": 20.7, "S": 27.9}}, "structure": {"cell": {"a": 11.174, "b": 4.121, "c": 10.866}, "sites": [["La", "4c", 0.0077, 0.25, 0.186], ["La", "4c", 0.1908, 0.25, 0.5071], ["S", "4c", 0.1207, 0.25, 0.9446], ["S", "4c", 0.2708, 0.25, 0.201], ["S", "4c", 0.4524, 0.25, 0.8735]], "relaxed_in": "r²SCAN+rVV10", "starting_structure": "a calculated one from the Alexandria database"}, "ground_state": {"method": "r²SCAN+rVV10", "program": "our DFT code", "energy_above_hull_meV_per_atom": 6, "magnetic_order": "none"}, "notes_on_the_results": {"notes": ["The remaining notes are on the crystal's structure and ground state.", "The crystal lies 6 meV per atom above another structure of this formula, a measured one (COD 1527122) in space group Pnma too but with its atoms arranged differently."]}, "run_times": {"this_property": ["Our DFT code, r²SCAN+rVV10 single point with Bader charges (20 atoms, 84 k-points): 21 s on 16 vCPUs (AMD EPYC)."]}}